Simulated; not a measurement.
{"formula": "LaMgAuP2", "space_group": "P3m1", "property": "effective masses", "method": {"name": "r²SCAN without spin–orbit coupling or phonons, as the bare bands' conductivity masses, averaged over each edge's carriers at 300 K", "program": "The DFT code and BoltzTraP2 26.3.1", "known_error": "In our tests against HSE06 with spin–orbit coupling, r²SCAN's mean masses were 8% off for the electrons of 12 semiconductors and 13% off for the holes of nine, which were mostly too light."}, "notes": ["A carrier's mass is the harmonic mean over directions.", "The distance to the next band is the least at one k-point, among the states within 0.1 eV of the edge.", "Spin–orbit coupling on its heavy atoms can change the masses markedly.", "Spin–orbit coupling splits a degenerate valence top, and can make the holes' density-of-states mass lighter."], "structure": {"cell": {"a": 4.243, "c": 6.985}, "sites": [["La", "1a", 0, 0, 0], ["Mg", "1b", "1/3", "2/3", 0.4005], ["Au", "1c", "2/3", "1/3", 0.664], ["P", "1b", "1/3", "2/3", 0.7658], ["P", "1c", "2/3", "1/3", 0.2674]], "relaxed_in": "r²SCAN", "starting_structure": "a calculated one, made by putting other elements into a structure from the Materials Project or the Crystallography Open Database and relaxing it with the learned potential PET-OMat"}, "values": {"electron_mass_mₑ": 0.5, "electron_masses_by_direction_mₑ": {"in the ab plane": 0.59, "along c": 0.38}, "electron_density_of_states_mass_mₑ": 1.6, "effective_density_of_conduction_states_at_300_K_per_cm3": 5.2e+19, "conduction_bottom_at": "L", "distance_to_the_next_conduction_band_eV": 1.12, "hole_mass_mₑ": 0.38, "hole_masses_by_direction_mₑ": {"in the ab plane": 0.31, "along c": 0.7}, "hole_density_of_states_mass_mₑ": 0.73, "effective_density_of_valence_states_at_300_K_per_cm3": 1.6e+19, "valence_top_at": "Γ", "distance_to_the_next_valence_band_eV": 0.0}, "ground_state": {"method": "r²SCAN", "program": "dft", "energy_above_hull_meV_per_atom": 0, "magnetic_order": "none"}, "notes_on_the_results": {"notes": ["Two bands meet at the valence top.", "The remaining notes are on the crystal's structure and ground state.", "At its size, the gap in r²SCAN is typically 20 to 40% too narrow, by our tests, and can be under half the real one."]}, "run_times": {"this_property": ["r²SCAN single point with band energies, 6 runs (5 atoms, 243 k-points): from 10 s (bands at 69 k-points) to 20 s (bands at 320 k-points) on 4 vCPUs (AMD EPYC), summing to 86 s.", "BoltzTraP2, band interpolation and Boltzmann transport (5 atoms, 3 bands, 629 irreducible k-points): 47 s on 4 vCPUs (AMD EPYC).", "Together these used 8.9 vCPU-minutes."]}}